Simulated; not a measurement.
{"formula": "La4RuRh2", "space_group": "C2/m", "property": "electric field gradients and quadrupole couplings", "method": {"name": "r²SCAN", "program": "dft", "known_error": "In our tests on 74 crystals, 83 quadrupole couplings of various elements lay typically 10% from the measured ones, and within 25% four times in five, though small ones can be far off."}, "notes": ["The gradients are for atoms at rest. Vzz is the tensor's principal value of largest size. A coupling is the size of eQVzz/h, for the isotope's tabulated quadrupole moment Q (Stone, IAEA, INDC(NDS)-0833, 2021). A site's number counts its element's sites in the structure's order."], "caution": "Some of these results are doubtful; see the notes after them.", "structure": {"cell": {"a": 11.754, "b": 4.321, "c": 8.951, "beta": 127.8}, "sites": [["La", "4i", 0.0803, 0, 0.3781], ["La", "4i", 0.3122, 0, 0.9098], ["Ru", "2a", 0, 0, 0], ["Rh", "4i", 0.3389, 0, 0.3544]], "relaxed_in": "r²SCAN", "starting_structure": "a calculated one from the Alexandria database"}, "values": {"sites": {"La1": {"Vzz_1e21_V_per_m2": 10.2, "asymmetry": 0.27, "Vzz_axis": "at 42° to its shortest bond (to Ru)", "isotope": "139La", "quadrupole_coupling_size_MHz": 51.0, "highest_NQR_line_MHz": 10.9}, "La2": {"Vzz_1e21_V_per_m2": 6.85, "asymmetry": 0.51, "Vzz_axis": "at 51° to its shortest bond (to Ru)", "isotope": "139La", "quadrupole_coupling_size_MHz": 34.1, "highest_NQR_line_MHz": 7.11}, "Ru": {"Vzz_1e21_V_per_m2": -6.67, "asymmetry": 0.9, "isotope": "101Ru", "quadrupole_coupling_size_MHz": 74.2, "highest_NQR_line_MHz": 20.0}, "Rh": {"Vzz_1e21_V_per_m2": -12.7, "asymmetry": 0.7}}}, "ground_state": {"method": "r²SCAN", "program": "dft", "energy_above_hull_meV_per_atom": 38, "magnetic_order": "none"}, "notes_on_the_results": {"notes": ["At Ru and Rh, a coarser mesh of k-points may change the gradient by up to a quarter, or by 0.04 × 10²¹ V/m² where it is small.", "Where the asymmetry is near 1, Vzz's sign and axis say little."]}, "run_times": {"this_property": ["r²SCAN single point with electric field gradients, 2 runs (7 atoms): 19 s (1,080 k-points) and 30 s (2,430 k-points) on 16 vCPUs (AMD EPYC)."]}}